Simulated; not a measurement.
{"formula": "LiLa4CuO8", "space_group": "Cmmm", "property": "band gap", "method": {"name": "HSE06, without phonons or spin–orbit coupling, but for the values that name the coupling", "program": "dft", "known_error": "In our one test on a compound with trivalent Cu, Ag or Au, the mixed-valent AgO, HSE06's gap was a few tenths of an eV narrower than the measured one, though it often overstates other metals' gaps between d levels."}, "notes": ["If this gap lies between the filled and the empty d levels of Cu, HSE06 may overstate it, since in pyrite it sets such levels over 1 eV farther apart than GW does (Zhang and Jiang, 2021, Front. Chem. 9, 747972).", "HSE06's band edges were sought on its k-mesh, at points where the ground state's bands lie at or near their edges, and where its own levels pointed to a narrower gap. So a place that symmetry doesn't fix is usually taken from those bands, and is only rough.", "Coordinates of k are in the reciprocal axes of the conventional cell."], "caution": "The crystal's structure or ground state is in some doubt; see the notes after the results.", "structure": {"cell": {"a": 5.267, "b": 13.195, "c": 5.259}, "sites": [["Li", "2a", 0, 0, 0], ["La", "4i", 0, 0.3609, 0], ["La", "4j", 0, 0.1377, 0.5], ["Cu", "2c", 0.5, 0, 0.5], ["O", "4i", 0, 0.1785, 0], ["O", "4j", 0, 0.3149, 0.5], ["O", "8o", 0.2578, 0, 0.2561]], "relaxed_in": "r²SCAN", "starting_structure": "a measured one from the Crystallography Open Database"}, "values": {"band_gap_eV": 2.64, "gap_type": "indirect", "valence_top_at": "near k = (0.17, 1, 0.5)", "conduction_bottom_at": "zone-boundary point k = (0.5, 0.5, 0.5)", "least_direct_gap_eV": 2.77, "least_direct_gap_at": "near k = (0.39, 1, 0.5)", "band_gap_with_spin_orbit_eV": 2.64}, "ground_state": {"method": "r²SCAN", "program": "dft", "energy_above_hull_meV_per_atom": 0, "band_gap_eV": 1.14, "magnetic_order": "none"}, "notes_on_the_results": {"notes": ["Spin–orbit coupling doesn't change the gap in r²SCAN on this structure, and so is taken not to change HSE06's.", "In hindsight, the test on AgO probably shows no error of HSE06's.", "The remaining notes are on the crystal's structure and ground state.", "Learned potentials relaxed some other structures of this formula and put them higher, and DFT didn't calculate them, so one may still be lower."]}, "run_times": {"this_property": ["HSE06 single point with band energies (14 atoms, 90 k-points, bands at 6 k-points): 23 s on 16 vCPUs (AMD EPYC).", "r²SCAN+SOC single point with band energies (14 atoms, 75 k-points, with a search for the band edges over many further k-points): 17 s on 16 vCPUs (AMD EPYC).", "Together these used 11 vCPU-minutes.", "Of these, the runs added for a study of the band edges with spin–orbit coupling (methods run: r²SCAN+SOC) used 4.5 vCPU-minutes.", "A calculation may also rest on runs that weren't added for it."]}}